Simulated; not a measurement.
{"formula": "C2H3ClOS", "space_group": "Pnma", "property": "spin–orbit splittings at the band edges", "method": {"name": "r²SCAN with spin–orbit coupling", "program": "dft", "known_error": "In our tests on 11 semiconductors with no atom heavier than tellurium, r²SCAN's split-off energies were typically 5% under the measured ones (in Carrier and Wei, arXiv:cond-mat/0403409), while its gaps are usually too narrow, and its spin splittings have had only one test against measurement (Sakano et al., arXiv:1205.3005)."}, "notes": ["The bands, and so the gap, were made self-consistent with spin–orbit coupling, with no atom moved.", "The crystal has an inversion, which with time reversal keeps every level twofold, so no band's spins are split.", "Coordinates of k are in the reciprocal axes of the conventional cell.", "The remaining notes are on the crystal's structure and ground state.", "In a crystal of molecules, the gap in r²SCAN+rVV10 was typically 35 to 45% narrower than by G₀W₀ in our tests."], "values": {"r²SCAN_gap_without_the_coupling_eV": 4.19, "r²SCAN_gap_with_the_coupling_eV": 4.19, "valence_top_at": "near k = (0.46, 0, 0)", "conduction_bottom_at": "near k = (0.38, 0, 0)", "valence_spin_splitting_meV": 0, "valence_spin_splitting_coefficient_α_eV_Å": 0, "conduction_spin_splitting_meV": 0, "conduction_spin_splitting_coefficient_α_eV_Å": 0}, "structure": {"cell": {"a": 6.079, "b": 6.38, "c": 11.102}, "sites": [["C", "4c", 0.0724, 0.25, 0.0119], ["C", "4c", 0.4147, 0.25, 0.8583], ["H", "4c", 0.0933, 0.25, 0.6478], ["H", "8d", 0.1522, 0.6093, 0.3168], ["O", "4c", 0.4543, 0.25, 0.5739], ["S", "4c", 0.356, 0.25, 0.0174], ["Cl", "4c", 0.46, 0.25, 0.3382]], "relaxed_in": "r²SCAN+rVV10", "starting_structure": "a measured one from the Crystallography Open Database"}, "ground_state": {"method": "r²SCAN+rVV10", "program": "dft", "energy_above_hull_meV_per_atom": 214, "magnetic_order": "none"}, "notes_on_the_results": {"notes": ["Without the coupling, neither edge is a threefold level that lies clear of the other bands, so no split-off energy is given.", "The remaining notes are on the crystal's structure and ground state.", "Its volume ends 7% smaller than in the measured structure from which it began. The calculation leaves out thermal and zero-point expansion."]}, "run_times": {"this_property": ["r²SCAN single point (32 atoms, 24 k-points): 7 s on 4 vCPUs (Intel Xeon).", "r²SCAN single point (32 atoms, 90 k-points): 4 s on 16 vCPUs (AMD EPYC).", "r²SCAN single point with band energies, 3 runs (32 atoms, 24 k-points): from 6 s (bands at 59 k-points) to 6 s (bands at 22 k-points) on 16 vCPUs, summing to 18 s.", "r²SCAN+SOC single point with band energies (32 atoms, 24 k-points, with a search for the band edges over many further k-points): 9 s on 16 vCPUs (AMD EPYC).", "Together these used 8.7 vCPU-minutes."]}}